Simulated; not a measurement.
{"formula": "BaPdSi2", "space_group": "Pmmn", "property": "relaxed structure and formation energy", "method": {"name": "r²SCAN", "program": "dft", "known_error": "On alloys and other crystals with few anions or none in our tests, it missed measured formation enthalpies by 0.05 eV per atom and volumes by 1.5% on average. Its competing phases and elements may have used any of our builds. Put on one zero, their energies agreed within 0.13 meV per atom in nine of ten, but about one magnetic run in fifty ended in another state."}, "notes": ["A learned potential took the relaxation's first steps, and DFT finished it. No distortion of lower symmetry was looked for, except any that an order of spins or orbitals brings, so the crystal may be unstable against one.", "The hull is built from a list of measured and predicted phases of these elements, in the same method. Most of those were relaxed by a learned potential and then loosely by DFT, which in a few left the potential's cell as it was.", "In our tests the cohesive energies of 22 transition metals missed by 0.4 eV per atom on average, and a compound carries its elements' errors in proportion.", "The states at the Fermi level are averaged over about 0.1 eV.", "The formation energy is relative to bcc Ba, fcc Pd (ferromagnetic in r²SCAN, unlike the real metal; the moments lower that metal by about 10 meV per Pd atom) and diamond Si.", "Our list of phases has no other structure of this formula, so none was compared."], "structure": {"origin_choice": 2, "cell": {"a": 4.19, "b": 6.725, "c": 6.485}, "sites": [["Ba", "2a", 0.25, 0.25, 0.1198], ["Pd", "2b", 0.25, 0.75, 0.4182], ["Si", "4e", 0.25, 0.0557, 0.6316]], "relaxed_in": "r²SCAN", "before_relaxation": {"source": "a calculated one from the Open Quantum Materials Database", "space_group": "Pmmn", "origin_choice": 2, "cell": {"a": 4.207, "b": 6.755, "c": 6.462}, "sites": [["Ba", "2a", 0.25, 0.25, 0.1207], ["Pd", "2b", 0.25, 0.75, 0.4151], ["Si", "4e", 0.25, 0.0537, 0.6348]]}}, "values": {"formation_energy_eV_per_atom": -0.633, "energy_above_hull_meV_per_atom": 20, "cohesive_energy_eV_per_atom": 4.5, "band_gap_eV": 0.0, "states_at_fermi_level_per_eV_per_atom": 0.34, "unenhanced_sommerfeld_coefficient_mJ_per_K2_per_mol_of_atoms": 0.81, "density_g_per_cm3": 5.45, "volume_Å3_per_atom": 22.84, "magnetic_order": "none", "dimensions_of_bonding": 3, "is_polar": false, "nearest_neighbours_Å": {"Pd–Si": 2.48, "Ba–Si": 3.35}, "neighbours": {"Ba": "8 Si (4 at 3.35, 2 at 3.43 and 2 at 3.57 Å), 6 Pd (2 at 3.66, 2 at 3.88 and 2 at 4.07 Å) and 6 Ba (2 at 4.19 and 4 at 4.26 Å)", "Pd": "6 Si (2 at 2.48 and 4 at 2.49 Å) and 6 Ba (2 at 3.66, 2 at 3.88 and 2 at 4.07 Å)", "Si": "3 Pd (1 at 2.48 and 2 at 2.49 Å), 3 Si (1 at 2.61 and 2 at 2.80 Å) and 4 Ba (2 at 3.35, 1 at 3.43 and 1 at 3.57 Å)"}, "lowest_mixture_of_other_formulas": [{"formula": "BaPd2Si2", "space_group": "C2/c", "share_of_atoms": 0.625, "formation_energy_eV_per_atom": -0.771, "structure_is_by_analogy": true}, {"formula": "BaSi2", "space_group": "Pnma", "share_of_atoms": 0.375, "formation_energy_eV_per_atom": -0.456, "structure_is_from": "the Materials Project"}], "energy_above_that_mixture_meV_per_atom": 20}, "notes_on_the_results": {"notes": ["The relaxed crystal is itself among the listed phases, one from OQMD.", "No lower state came from starting with parallel or opposed spins."]}, "run_times": {"relaxation_and_ground_state": ["The learned potential PET-MAD, first guess at the structure, which DFT may not use (8 atoms): 13 s on 4 vCPUs (AMD EPYC).", "r²SCAN single point, 8 runs (8 atoms): from 9 s (180 k-points, light settings) to 24 s (200 k-points, spin-polarised, light settings) on 4 vCPUs (AMD EPYC), summing to 1.9 min.", "r²SCAN single point, 4 runs (16 atoms, spin-polarised, light settings): from 10 s (96 k-points) to 16 s (90 k-points) on 16 vCPUs (AMD EPYC), summing to 46 s.", "r²SCAN relaxation, 2 runs (8 atoms, 5 steps): 10 s (224 k-points) and 16 s (504 k-points) on 16 vCPUs (AMD EPYC).", "r²SCAN single point with band energies (8 atoms, 240 k-points, bands at 222 k-points): 11 s on 16 vCPUs (AMD EPYC).", "Together these used 31 vCPU-minutes."]}}